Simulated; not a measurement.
{"formula": "La6CrGe2Se14", "space_group": "P1", "property": "electric field gradients and quadrupole couplings", "method": {"name": "r²SCAN+rVV10", "program": "dft", "known_error": "In our tests on 74 crystals, none a known magnet or with a U, 83 quadrupole couplings lay typically 10% from the measured ones, but small ones can be far off, and in four salts with nearly degenerate d orbitals Fe's Mössbauer splittings were mostly 1.6 to 3 times too large."}, "notes": ["The gradients are for atoms at rest. Vzz is the tensor's principal value of largest size. A coupling is the size of eQVzz/h, for the isotope's tabulated quadrupole moment Q (Stone, IAEA, INDC(NDS)-0833, 2021). A site's number counts its element's sites in the structure's order.", "The gradients are those of the magnetic state, whose order, uneven filling of the orbitals or slight distortion can give a site a gradient or an asymmetry that the structure's symmetry forbids. Where it makes a site's atoms differ, the largest is given. An NQR line leaves out the hyperfine field of that order, which would split it.", "The remaining notes are on the crystal's structure and ground state.", "Without a U, the gap in r²SCAN+rVV10 of a compound with moments on an open d shell can be several times too narrow.", "r²SCAN+rVV10 can choose the wrong magnetic order, or give one to a crystal that really has none."], "caution": "Some of these results are doubtful; see the notes after them.", "structure": {"cell": {"a": 6.095, "b": 10.625, "c": 10.753, "alpha": 119.24, "beta": 90.44, "gamma": 90.03}, "sites": [["La", "1a", 0, 0, 0], ["La", "1a", 0.0016, 0.4183, 0.507], ["La", "1a", 0.0048, 0.9001, 0.4129], ["La", "1a", 0.4967, 0.1276, 0.7677], ["La", "1a", 0.4983, 0.6458, 0.8637], ["La", "1a", 0.5013, 0.5423, 0.2745], ["Cr", "1a", 0.7329, 0.7721, 0.636], ["Ge", "1a", 0.0817, 0.4421, 0.9703], ["Ge", "1a", 0.5885, 0.1033, 0.3047], ["Se", "1a", 0.2081, 0.1075, 0.3083], ["Se", "1a", 0.2303, 0.3564, 0.7391], ["Se", "1a", 0.2334, 0.6757, 0.1146], ["Se", "1a", 0.2346, 0.289, 0.0501], ["Se", "1a", 0.4844, 0.9394, 0.8988], ["Se", "1a", 0.5012, 0.8567, 0.4837], ["Se", "1a", 0.5027, 0.5334, 0.5502], ["Se", "1a", 0.7018, 0.4376, 0.9669], ["Se", "1a", 0.737, 0.87, 0.161], ["Se", "1a", 0.7391, 0.1896, 0.5359], ["Se", "1a", 0.7387, 0.2538, 0.2214], ["Se", "1a", 0.9658, 0.0102, 0.7275], ["Se", "1a", 0.9659, 0.6852, 0.7875], ["Se", "1a", 0.9828, 0.6067, 0.3754]], "relaxed_in": "r²SCAN+rVV10", "starting_structure": "a guess, made by putting other elements into another crystal's structure, and relaxing or resizing it with learned potentials"}, "values": {"sites": {"La1": {"Vzz_1e21_V_per_m2": -7.12, "asymmetry": 0.9, "Vzz_axis": "at 43° to its shortest bond (to Se)", "isotope": "139La", "quadrupole_coupling_size_MHz": 35.4, "highest_NQR_line_MHz": 6.93}, "La2": {"Vzz_1e21_V_per_m2": 7.55, "asymmetry": 0.7, "Vzz_axis": "at 82° to its shortest bond (to Se)", "isotope": "139La", "quadrupole_coupling_size_MHz": 37.6, "highest_NQR_line_MHz": 7.64}, "La3": {"Vzz_1e21_V_per_m2": -7.24, "asymmetry": 0.86, "Vzz_axis": "at 39° to its shortest bond (to Se)", "isotope": "139La", "quadrupole_coupling_size_MHz": 36.1, "highest_NQR_line_MHz": 7.11}, "La4": {"Vzz_1e21_V_per_m2": 9.1, "asymmetry": 0.91, "Vzz_axis": "at 86° to its shortest bond (to Se)", "isotope": "139La", "quadrupole_coupling_size_MHz": 45.3, "highest_NQR_line_MHz": 8.84}, "La5": {"Vzz_1e21_V_per_m2": -8.81, "asymmetry": 0.73, "Vzz_axis": "at 48° to its shortest bond (to Se)", "isotope": "139La", "quadrupole_coupling_size_MHz": 43.9, "highest_NQR_line_MHz": 8.86}, "La6": {"Vzz_1e21_V_per_m2": -7.62, "asymmetry": 0.9, "Vzz_axis": "at 43° to its shortest bond (to Se)", "isotope": "139La", "quadrupole_coupling_size_MHz": 38.0, "highest_NQR_line_MHz": 7.43}, "Cr": {"Vzz_1e21_V_per_m2": -5.55, "asymmetry": 0.08, "isotope": "53Cr", "quadrupole_coupling_size_MHz": 20.1, "highest_NQR_line_MHz": 10.1}, "Ge1": {"Vzz_1e21_V_per_m2": -2.14, "asymmetry": 0.46, "isotope": "73Ge", "quadrupole_coupling_size_MHz": 10.1, "highest_NQR_line_MHz": 1.66}, "Ge2": {"Vzz_1e21_V_per_m2": -1.57, "asymmetry": 0.13, "isotope": "73Ge", "quadrupole_coupling_size_MHz": 7.43, "highest_NQR_line_MHz": 1.24}, "Se1": {"Vzz_1e21_V_per_m2": 30.6, "asymmetry": 0.03}, "Se2": {"Vzz_1e21_V_per_m2": 31.4, "asymmetry": 0.08}, "Se3": {"Vzz_1e21_V_per_m2": 32.5, "asymmetry": 0.08}, "Se4": {"Vzz_1e21_V_per_m2": 32.2, "asymmetry": 0.07}, "Se5": {"Vzz_1e21_V_per_m2": 5.93, "asymmetry": 0.2}, "Se6": {"Vzz_1e21_V_per_m2": 8.78, "asymmetry": 0.44}, "Se7": {"Vzz_1e21_V_per_m2": 8.8, "asymmetry": 0.08}, "Se8": {"Vzz_1e21_V_per_m2": 31.5, "asymmetry": 0.03}, "Se9": {"Vzz_1e21_V_per_m2": 32.5, "asymmetry": 0.05}, "Se10": {"Vzz_1e21_V_per_m2": 32.0, "asymmetry": 0.04}, "Se11": {"Vzz_1e21_V_per_m2": 32.2, "asymmetry": 0.07}, "Se12": {"Vzz_1e21_V_per_m2": 8.37, "asymmetry": 0.55}, "Se13": {"Vzz_1e21_V_per_m2": 8.28, "asymmetry": 0.18}, "Se14": {"Vzz_1e21_V_per_m2": 5.38, "asymmetry": 0.49}}}, "ground_state": {"method": "r²SCAN+rVV10", "program": "dft", "energy_above_hull_meV_per_atom": 6, "magnetic_order": "ferromagnetic", "kind_of_order_is_decided_in_this_method": false}, "notes_on_the_results": {"notes": ["Where the asymmetry is near 1, Vzz's sign and axis say little.", "The remaining notes are on the crystal's structure and ground state.", "The crystal's relaxation began in space group P3 with 23 atoms in the primitive cell, and didn't keep that symmetry.", "The magnetic order is undecided, since the lowest states are too close to rank with confidence."]}, "run_times": {"this_property": ["r²SCAN+rVV10 single point with electric field gradients (23 atoms, 72 k-points, spin-polarised): 3.3 min on 16 vCPUs (AMD EPYC)."]}}